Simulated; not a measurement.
{"formula": "CaCe2Se2F4", "space_group": "I4/mmm", "property": "orbital make-up of the electronic states", "method": {"name": "r²SCAN, with Löwdin's projections of the states", "program": "our DFT code", "known_error": "In our tests on 61 crystals, our DFT code and VASP agreed within 0.05 eV on a centre and 1 point on a share nine times in ten, but another choice of orbitals often changes a share by 10 to 60% of itself, and typically moves a centre by 0.1 eV, or by 0.3 for an early metal's d and 0.7 for a metal's p."}, "notes": ["Our DFT code projects the states on free atoms' orbitals, made orthogonal by Löwdin's method, and our own script averages over energy, so counts and shares are approximate.", "A shell's centre is the mean energy of the middle 80% of its filled states, over all its element's atoms, and its marks are the means around their 10% and 90% points. Its count includes its share of the bonds, so a formally empty shell has one too.", "What a shell has below the lowest energy that is counted, as in the 2s bands of N, O and F, is left out, so its count can be short.", "Energies are from the valence-band top, and states are counted down to −12 eV. A shell may have gaps between its marks, so its centre is a mean and needn't be a level. Weight in a distant band can pull a mark far out, and the centre too.", "The shares of the highest filled and the lowest empty state are means over any states that are degenerate with them. Those within 0.3 eV can differ, since a flatter band nearby can outweigh that state.", "The rest of the states lies in shells that aren't named, such as most elements' outer s, or in no orbital, as between the atoms. Most metals' empty p shells aren't projected on, so their neighbours' counts and shares take in part of that weight.", "The empty d shell of Ca is projected on for the shares, and not for the counts.", "The d shells of Ca and Ce are wide enough to take in part of the neighbours' states, so their weight in the filled states can be too high.", "These states are calculated without spin–orbit coupling, which would split Ce 4f and Se 4p.", "The remaining notes are on the crystal's structure and ground state.", "r²SCAN leaves the 4f electron of trivalent Ce at the Fermi level, which can make an insulator a metal. A partly filled 4f shell has several states in r²SCAN, and a calculation can end in one that is up to 0.1 eV per atom above the lowest.", "Beside the open 4f shell of trivalent Ce, Eu or Yb, the gap in r²SCAN usually opens at the 4f levels, and was 4 to 8 times too narrow in our tests on five oxides.", "r²SCAN can choose the wrong magnetic order, or give one to a crystal that really has none."], "caution": "The crystal's structure or ground state is in some doubt; see the notes after the results.", "structure": {"cell": {"a": 4.018, "c": 19.959}, "sites": [["Ca", "2a", 0, 0, 0], ["Ce", "4e", 0, 0, 0.3536], ["Se", "4e", 0, 0, 0.196], ["F", "8g", 0, 0.5, 0.0656]], "relaxed_in": "r²SCAN", "starting_structure": "a calculated one, made by putting other elements into a structure from the Materials Project or the Crystallography Open Database and relaxing it with the learned potential PET-OMat"}, "values": {"filled_shells": {"Ce 5d": {"electrons_per_atom": 1.3, "centre_eV": -3.9, "lower_mark_eV": -7.2, "upper_mark_eV": -1.9}, "Ce 4f": {"electrons_per_atom": 1.2, "centre_eV": -0.38, "lower_mark_eV": -2.7, "upper_mark_eV": -0.1}, "Se 4p": {"electrons_per_atom": 4.6, "centre_eV": -2.68, "lower_mark_eV": -3.9, "upper_mark_eV": -1.6}, "F 2p": {"electrons_per_atom": 5.7, "centre_eV": -6.64, "lower_mark_eV": -7.4, "upper_mark_eV": -6.0}}, "shares_within_0.3_eV_of_the_valence_band_top_percent": {"Ce 4f": 98, "Ce 5d": 1, "Se 4p": 1}, "shares_within_0.3_eV_of_the_conduction_band_bottom_percent": {"Ce 4f": 95, "Ce 5d": 4, "the rest": 1}, "shares_of_the_highest_filled_state_percent": {"Ce 4f": 94, "Se 4p": 4, "F 2p": 1}, "shares_of_the_lowest_empty_state_percent": {"Ce 5d": 64, "Ce 4f": 27, "F 2p": 2, "Ca 3d": 1, "the rest": 7}}, "ground_state": {"method": "r²SCAN", "program": "our DFT code", "energy_above_hull_meV_per_atom": 9, "magnetic_order": "antiferromagnetic", "kind_of_order_is_decided_in_this_method": false}, "notes_on_the_results": {"notes": ["The remaining notes are on the crystal's structure and ground state.", "The magnetic order is undecided, since the lowest states are too close to rank with confidence.", "The gap depends on the order: in r²SCAN and on the same k-points, another state, with a net moment of 2.0 μB per formula unit, has a gap that is 0.09 eV narrower."]}, "run_times": {"this_property": ["Our DFT code, r²SCAN single point with density of states, 2 runs (9 atoms, 8×8×8 k-mesh, 14×14×14 k-mesh for the density of states, spin-polarised): 3.1 to 4.0 min each on 16 vCPUs (Intel Xeon).", "Of these, the runs added for the analysis of the shells (methods run: r²SCAN) used 50 vCPU-minutes.", "Of these, the runs added for the analysis of the band edges (methods run: r²SCAN) used 64 vCPU-minutes.", "A calculation may also rest on runs that weren't added for it."]}}